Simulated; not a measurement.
{"formula": "UFeB4", "space_group": "Pbam", "property": "plasma frequency and Fermi velocity", "method": {"name": "r²SCAN", "program": "The DFT code and BoltzTraP2 26.3.1", "known_error": "In our tests on 28 metals, its plasma frequencies missed the measured ones by 13% in the median and were mostly too high, most of all in the magnets Fe and FeSn, at 1.7 and 2.6 times the measured."}, "notes": ["BoltzTraP2 interpolated the bands from 414 irreducible k-points. The sums over the Fermi surface are at 300 K, without spin–orbit coupling. The plasma frequency is Drude's, unscreened. All electrons are taken to have one mean free path λ, which isn't calculated. Correlations that make electrons heavier are left out.", "In reality an actinide's 5f bands are much changed by spin–orbit coupling and by correlation, which are left out, so these figures are only a rough guide wherever those bands reach the Fermi level.", "These are the figures of the magnetic order that is given, and can change much with that order.", "The remaining notes are on the crystal's structure and ground state.", "A partly filled 5f shell has several states in r²SCAN, and a calculation can end in one that is up to 0.1 eV per atom above the lowest, with another gap and another ranking of the magnetic orders. In our tests, r²SCAN's volumes for metals with moments on uranium ran from 4% too small to 7% too large.", "DFT can miss strong correlation in the 5f bands of uranium, so the real states at the Fermi level may be quite different.", "r²SCAN can give a metal moments that are too large, or that the real one lacks, and can choose the wrong order."], "caution": "The crystal's structure or ground state is in some doubt; see the notes after the results.", "structure": {"cell": {"a": 5.886, "b": 11.409, "c": 3.419}, "sites": [["U", "4g", 0.1261, 0.1504, 0], ["Fe", "4g", 0.1319, 0.4115, 0], ["B", "4h", 0.0258, 0.691, 0.5], ["B", "4h", 0.113, 0.5459, 0.5], ["B", "4h", 0.1369, 0.9663, 0.5], ["B", "4h", 0.2176, 0.814, 0.5]], "relaxed_in": "r²SCAN", "starting_structure": "a calculated one from the Materials Project"}, "values": {"plasma_frequency_eV": 2.16, "rms_fermi_velocity_1e5_m_per_s": 1.82, "resistivity_times_mean_free_path_1e-16_ohm_m2": 21.1, "lowest_plasma_frequency_eV": 1.88, "highest_plasma_frequency_eV": 2.57, "resistivity_times_mean_free_path_along_best_axis_1e-16_ohm_m2": 13.6, "resistivity_times_mean_free_path_along_worst_axis_1e-16_ohm_m2": 29.4, "spin_polarisation_of_current_percent": 26}, "ground_state": {"method": "r²SCAN", "program": "dft", "energy_above_hull_meV_per_atom": 0, "magnetic_order": "ferromagnetic", "kind_of_order_is_decided_in_this_method": false}, "notes_on_the_results": {"notes": ["The plasma frequency is 2.57 eV along c, 1.97 along b and 1.88 along a, with a root mean square of 2.16.", "The resistivity times λ is 13.6 × 10⁻¹⁶ Ω m² along c, 28.4 along b and 29.4 along a, with a harmonic mean of 21.1.", "The mean plasma frequency is 1.72 eV for the majority spin and 1.31 eV for the minority spin, which add in squares. In these sums the two spins have 0.42 and 0.10 states per eV and atom, with root-mean-square velocities of 1.61 and 2.51 × 10⁵ m/s. With one relaxation time, the current's spin polarisation is 26%, in favour of the majority spin.", "The remaining notes are on the crystal's structure and ground state.", "The ground state's moments on uranium are the spins alone, without the orbital moments that spin–orbit coupling brings. The real moments on uranium, and their order, may be quite different, and in many such metals they vanish.", "The magnetic order is undecided, since the lowest states are too close to rank with confidence."]}, "run_times": {"this_property": ["r²SCAN single point with band energies, 5 runs (24 atoms, 360 k-points, spin-polarised): from 98 s (bands at 66 k-points) to 2.9 min (bands at 320 k-points) on 16 vCPUs (AMD EPYC), summing to 11 min.", "BoltzTraP2, band interpolation and Boltzmann transport, 3 runs (24 atoms): from 6 s (24 bands, 66 irreducible k-points) to 7 s (25 bands, 414 irreducible k-points) on 4 vCPUs (AMD EPYC), summing to 20 s.", "Together these used 3.0 vCPU-hours."]}}